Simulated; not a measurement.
{"formula": "ScAl7N8", "space_group": "Cm", "property": "core-level shift in X-ray photoemission", "of": {"line": "N 1s", "reference": "TiN, in space group 225"}, "method": {"name": "r²SCAN without spin–orbit coupling, with a core electron taken out of one atom in a supercell of 64 atoms, and the valence electrons relaxed (ΔSCF). Our own script subtracts the reference crystal's result", "program": "VASP 6.6.1, with our DFT code and pydefect 0.10.1 for a charged supercell's images", "known_error": "In our tests on 31 lines of mostly covalent crystals with a gap and no oxygen or halogen, it missed the measured shifts by 0.3 eV on average, usually too high, and by about 0.9 in diamond, AlN and ZnS, while in ionic oxides most shifts were about 1 eV too high."}, "notes": ["The hole leaves the supercell charged. The screening part includes a correction of +0.52 eV for its periodic images, with the electrons' permittivity of 4.5 to 4.6 that our DFT code gives in r²SCAN.", "Counted from the valence band's top, as the known error's measurements of such crystals are too, a shift tells as much of that top as of the atom's charge. Counted from the Fermi level, as most spectra are, the line would lie higher by up to that top's real distance from the conduction band. The top is r²SCAN's, whose error differs between kinds of state, so a small shift between two crystals with unlike tops may be the functional's.", "The sites of N are numbered as the structure lists them, and a value without a site is the mean over its atoms.", "A positive shift is a higher binding energy than the reference's. The initial-state part is from the level's depth in the ground state, and the screening part is positive where the hole is screened less well than in the reference. Satellites, vibrations and surfaces are left out.", "The level's depth is from the crystal's own cell, and the screening part from two runs of the supercell with the same settings, with the hole and without. There the hole's atom is a species of its own, and the others may have softer PAW files.", "The reference was calculated at its measured structure.", "The remaining notes are on the crystal's structure and ground state.", "The gap in r²SCAN is typically 20 to 30% too narrow, by our tests."], "values": {"binding_energy_from_the_valence_band_top_eV": 394.56, "binding_energy_shift_eV": -2.61, "initial_state_part_eV": -4.04, "screening_part_eV": 1.43, "binding_energy_from_the_valence_band_top_by_site_eV": {"N1": 394.45, "N2": 394.81, "N3": 394.87, "N4": 394.26, "N5": 394.29, "N6": 394.76}, "binding_energy_shift_by_site_eV": {"N1": -2.72, "N2": -2.36, "N3": -2.31, "N4": -2.91, "N5": -2.88, "N6": -2.41}, "initial_state_part_by_site_eV": {"N1": -4.1, "N2": -3.8, "N3": -3.72, "N4": -4.33, "N5": -4.29, "N6": -3.9}, "screening_part_by_site_eV": {"N1": 1.38, "N2": 1.44, "N3": 1.41, "N4": 1.42, "N5": 1.41, "N6": 1.49}, "counted_from": "the valence band's top", "reference_counted_from": "the Fermi level"}, "structure": {"cell": {"a": 10.037, "b": 6.321, "c": 7.426, "beta": 132.42}, "sites": [["Sc", "2a", 0, 0, 0], ["Al", "2a", 0.0914, 0, 0.6677], ["Al", "2a", 0.5068, 0, 0.0055], ["Al", "2a", 0.5827, 0, 0.6645], ["Al", "4b", 0.2544, 0.253, 0.5017], ["Al", "4b", 0.3413, 0.2476, 0.1728], ["N", "2a", 0.2063, 0, 1.0004], ["N", "2a", 0.2828, 0, 0.6683], ["N", "2a", 0.7004, 0, 0.0034], ["N", "2a", 0.762, 0, 0.6476], ["N", "4b", 0.0329, 0.2643, 0.1804], ["N", "4b", 0.4455, 0.2523, 0.5033]], "relaxed_in": "r²SCAN", "starting_structure": "an ordered model of a disordered alloy, made by putting other elements into a structure from the Materials Project or the Crystallography Open Database and relaxing it with the learned potential PET-OMat"}, "ground_state": {"method": "r²SCAN", "program": "our DFT code", "energy_above_hull_meV_per_atom": 84, "magnetic_order": "none"}, "run_times": {"this_property": ["Our DFT code, r²SCAN DFPT permittivity and Born charges with their ground state (16 atoms, 63 k-points, further k-points of its own for the field's response): 11 s on 16 vCPUs (AMD EPYC).", "pydefect, image-charge correction: 1 s on 4 vCPUs (Intel Xeon).", "Its runs, timed or not, include those on its reference."]}}